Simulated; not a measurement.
{"formula": "CsTmZnTe3", "space_group": "Cmcm", "property": "point defect", "of": {"defect": "Cs vacancy"}, "method": {"name": "r²SCAN+rVV10 supercell at one k-point, searched from several starting structures in PBEsol, corrected for its size, and set against HSE06's band edges", "program": "VASP 6.6.1, with our DFT code for the band edges and the permittivity, and pydefect 0.10.1 for the correction", "known_error": "This sort of defect wasn't checked systematically, but donors' levels deeper than 0.1 eV were 0.4 eV from measured ones on average, and anion vacancies' 0.6 eV; formation energies were 0.5 eV off for Schottky and Frenkel pairs, nearly all in halides, and a like calculation of neutral oxygen vacancies was 0.8 eV off."}, "notes": ["Charges from +1 to −1 were calculated, in a supercell of 48 atoms whose images lie 10.6 Å apart. There, at one mean-value k-point, away from Γ, VASP relaxed five defect structures with PBEsol, and then, with r²SCAN+rVV10, the best at each charge that the defect held. A relaxation stops, often at its first step in the second functional, once it is predicted to gain under 4 meV more in the first or 8 meV in the second, and that gain is counted. One that runs out of steps may have up to 50 meV left. The size correction (after Kumagai and Oba) uses a static permittivity of 7.1 to 13.5 by axis.", "The competing phases have Tm only as trivalent, so a real phase with another valence could raise the defect's least cost.", "The remaining notes are on the crystal's structure and ground state.", "Tm is calculated as trivalent, with its 4f electrons held in the core, so their moment and levels are left out. Its PAW file is pslibrary's, regenerated with an added f projector that was set by agreement with VASP.", "Tm's empty 4f level may really lie below the conduction band, and narrow the gap.", "The gap in r²SCAN+rVV10 is typically 20 to 30% too narrow, by our tests.", "With spin–orbit coupling a gap in r²SCAN+rVV10 is usually too narrow, so it needn't be nearer the real one than the gap without.", "The ground state's values with spin–orbit coupling are our DFT code's without it, plus the changes that VASP finds in r²SCAN, since our DFT code can't add it with our PAW files that hold 4f electrons in the core."], "caution": "The crystal's structure or ground state is in some doubt; see the notes after the results.", "values": {"host_band_gap_eV": 2.09, "stable_charges": [0, -1], "transition_levels": [{"charges": "0/-1", "above_valence_band_eV": 0.05, "below_conduction_band_eV": 2.04, "kind": "shallow acceptor"}], "formation_energy_with_fermi_level_at_valence_band_top_eV": {"0": 1.03, "-1": 1.07}, "formation_energy_with_fermi_level_in_mid_gap_eV": 0.03, "growth_for_these_energies": {"favours_the_defect": "most", "chemical_potentials_from_elements_at_0_K_eV": {"Cs": -2.59}, "in_equilibrium_with": ["elemental Te", "solid ZnTe from the Materials Project", "solid Cs₃Tm₁₁Te₁₈ from the Materials Project"]}, "opposite_growth": {"chemical_potentials_from_elements_at_0_K_eV": {"Cs": -1.48}, "in_equilibrium_with": ["solid CsTmTe₂ (structure by analogy)", "solid TmZn₁₂ from the Materials Project", "solid Cs₂ZnTe₂ (structure by analogy)"], "adds_to_formation_energy_eV": 1.11}}, "structure": {"cell": {"a": 4.346, "b": 16.742, "c": 11.509}, "sites": [["Cs", "4c", 0, 0.2549, 0.25], ["Tm", "4a", 0, 0, 0], ["Zn", "4c", 0, 0.5401, 0.25], ["Te", "4c", 0, 0.9419, 0.25], ["Te", "8f", 0, 0.3784, 0.5547]], "relaxed_in": "r²SCAN+rVV10", "starting_structure": "a measured one from the Crystallography Open Database"}, "ground_state": {"method": "r²SCAN+rVV10", "program": "our DFT code", "energy_above_hull_meV_per_atom": 0, "magnetic_order_without_4f_moments": "none"}, "notes_on_the_results": {"notes": ["Aligned by the mean electrostatic potential, HSE06's valence-band top lies 0.22 eV below r²SCAN+rVV10's, and its conduction-band bottom 0.16 eV above r²SCAN+rVV10's, whose gap is 1.71 eV with the supercell's settings. These values leave out spin–orbit coupling, which narrows the ground state's gap by 0.24 eV. The 4f electrons of Tm are held in the core, so any band edge, level or trapping that they would bring is left out. Unless it is said below, a deep level stays put while those edges move, so its depth changes by that edge's shift.", "The level (0/−1) is shallow: no deeper state of its hole was found by a search that began in PBEsol, and a hydrogen-like model with a calculated band mass of 0.39 free-electron masses binds it by roughly 0.046 eV.", "At a charge of −1, its 8 nearest Te (at first 3.81 to 4.07 Å away) move by under 0.05 Å on average, its 2 nearest Zn (at first 4.20 Å away) move by under 0.05 Å on average, and its 2 nearest Cs (at first 4.35 Å away) move about 0.2 Å inwards.", "With the Fermi level less than 1.01 eV below the conduction-band bottom its energy is below zero, so it would form until it had pushed the Fermi level back.", "The remaining notes are on the crystal's structure and ground state.", "The ground state's band edges weren't searched for again with spin–orbit coupling, so its gap with that may be too wide."]}, "run_times": {"this_property": ["Our DFT code, r²SCAN single point, 2 runs (12 atoms): 7 s (24 k-points) and 13 s (120 k-points) on 4 vCPUs (AMD EPYC).", "Our DFT code, r²SCAN single point with band energies (12 atoms, 24 k-points, bands at 49 k-points): 9 s on 16 vCPUs (Intel Xeon).", "Our DFT code, r²SCAN single point with band energies, 2 runs (12 atoms): 7 s (24 k-points, bands at 8 k-points) and 18 s (81 k-points, bands at 4 k-points) on 4 vCPUs.", "Our DFT code, HSE06 single point with band energies (12 atoms, 24 k-points, bands at 1 k-point): 2.1 min on 16 vCPUs (Intel Xeon).", "Our DFT code, r²SCAN DFPT Γ-point phonons, permittivity and Born charges with their ground state (12 atoms, 48 k-points, 768-point k-mesh for the field's response in a reduced basis): 4.2 min on one H100 GPU.", "pydefect, finite-size charge corrections, 4 runs: 2 to 3 s each on 4 vCPUs (AMD EPYC), summing to 10 s.", "Its runs, timed or not, include those on the perfect crystal, and any on an element, but not those behind its hull of competing phases."]}}